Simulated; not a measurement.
{"material": "amorphous SiO₂/largely crystalline HfO₂ with an oxide layer of 50% Ba and 50% Sc", "family": "dipole layers between amorphous silica and largely crystalline hafnia", "design": {"dopant": "Sc", "codopant": "Ba", "share": 50}, "added_cations_1e14_per_cm2": {"Ba": 3.63, "Sc": 3.63}, "method": "Learned potentials made this structure. NEP89 quenched the two films, and PET-MAD relaxed them, and then, with every mass set to 25 u, melted the middle of the stack at 5000 K, held it at 3200 K for 4.5 ps, cooled it to 1400 K in 9 ps and then to 100 K, and relaxed it. r²SCAN at 500 eV (PAW, Γ point, dipole correction) then relaxed it for up to 12 steps, towards 0.12 eV/Å. Atoms tagged 0 stayed where the potentials put them, and those tagged 2 moved as one body. The undoped stacks' and crystalline oxides' values were calculated beforehand in the DFT code, with the same PAW files. A threshold shift is the vacuum step of a blank, which is the same stack with a layer of HfO₂, less this stack's.", "check_against_measurements": "This method missed its check: for six elements, differences between mean shifts were 0.32 V off, where 0.25 was allowed and predicting no change gives 0.44. That supports a large change's direction, and not its size. The other quantities are unchecked. No measured shift was compared for Ba. Measured with Sc alone, in other stacks: −0.05 V for a whole film of its oxide, with fixed charge taken out (Adachi et al., ECS Transactions 11(4), 157, 2007).", "limits": "There is no silicon channel, gate metal or fixed charge, and the layer was put at the interface by hand. The potentials have no explicit long-range electrostatics. PET-MAD's energies favour large dipoles more than r²SCAN's do, so it probably exaggerates differences between layers. The slab's free faces can set its gap. The melt's height is fixed by an assumed volume for each oxide, which the added thickness mostly repeats.", "note": "This is one small glass. Its step scatters from glass to glass by 0.6 to 1.2 V, depending on the layer, so only the mean of many is a prediction. A state's shares are as the DFT code divides it among the atoms, and another division would give other shares.", "zero_of_the_shifts": "The blank only adds HfO₂ to HfO₂, which should shift nothing, yet its vacuum step lies 0.26 ± 0.05 V from that of the stack with no layer, for an unknown cause. So the zero of these shifts is unsure by about that much, and those from the blank were mostly more negative than the measured ones.", "threshold_shift_of_all_cells_V": {"mean": -0.88, "standard_error": 0.081, "cells": 128, "mean_from_the_stack_with_no_layer": -0.615}, "r2SCAN": {"vacuum_step_hafnia_less_silica_eV": -0.489, "slab_gap_eV": 4.178, "highest_filled_state_shares": {"O": 0.95, "Si": 0.0, "Hf": 0.04, "Sc": 0.0, "Ba": 0.01}, "lowest_empty_state_shares": {"O": 0.62, "Si": 0.11, "Hf": 0.12, "Sc": 0.04, "Ba": 0.1}, "threshold_shift_V": -0.8, "largest_force_left_eV_per_angstrom": 0.119, "dopants": {"Ba": {"effective_coordination_number": 5.09, "oxygen_bond_angstrom": 2.678, "share_of_its_oxygens_on_Si": 0.48, "share_of_its_oxygens_on_Hf": 0.57}, "Sc": {"effective_coordination_number": 4.78, "oxygen_bond_angstrom": 2.058, "share_of_its_oxygens_on_Si": 0.29, "share_of_its_oxygens_on_Hf": 0.71}}, "Si_O_Si_bridges": 43, "oxygens_on_one_Si": 10, "O_O_bonds": 0}, "structure_from_the_learned_potentials": {"cell_angstrom": [10.5, 10.5, 29.0], "elements": "O O O Si O Si Si Si Si O O O Si O O Si O O Si O Si O O Si O Si O Si O Si O O O O O Si O O Si O Si O O O O O O Si O O O O O O O Si O Si Si Si Si O Si O O O O O Si O O O O Hf O Hf Hf O O O O O O O O O Hf Hf O O O Hf O Hf O O O O Hf O Hf O O O Hf O Hf Hf O O O O Hf Hf Hf O Hf Hf O Hf O O O Hf Hf Hf O O O Hf O Hf O O O O O O O O Hf O O O O O O O Sc Ba Ba O O Sc O Ba Ba Sc O Sc O O", "tags": "101001111001011111000011000010001111110101010010000100011110101101010100221221221222211121211122222122112111212212211112111122121221112121111222111111111111111111", "positions_angstrom": [[3.719, 3.412, 10.089], [8.64, 5.703, 7.429], [2.03, 9.75, 9.111], [5.654, 4.928, 6.619], [6.681, 10.021, 8.729], [5.992, 0.965, 9.027], [7.331, 2.168, 11.514], [0.978, 6.069, 10.013], [2.308, 3.416, 9.414], [6.353, 4.644, 8.066], [8.553, 8.902, 7.311], [1.692, 0.132, 13.817], [1.719, 0.686, 8.41], [8.942, 1.612, 11.481], [8.04, 6.302, 12.038], [9.347, 0.021, 11.192], [4.229, 8.529, 9.912], [0.38, 10.312, 11.643], [2.967, 1.622, 5.841], [2.766, 3.223, 5.53], [8.082, 9.222, 8.808], [2.188, 3.916, 7.899], [10.129, 6.695, 10.597], [1.673, 9.685, 12.515], [8.873, 7.211, 5.282], [7.969, 4.474, 8.276], [9.904, 9.843, 5.27], [2.728, 4.519, 6.484], [6.893, 3.564, 12.066], [0.227, 0.651, 5.811], [0.451, 7.987, 6.652], [4.494, 1.259, 5.348], [6.638, 1.098, 12.573], [9.17, 10.125, 9.624], [8.272, 4.97, 9.794], [2.766, 8.288, 9.272], [1.53, 1.923, 9.505], [7.919, 7.756, 9.641], [8.563, 2.838, 5.888], [3.039, 10.104, 11.703], [8.208, 5.837, 5.858], [6.92, 1.93, 9.937], [2.876, 1.287, 7.435], [4.738, 0.578, 9.99], [8.455, 3.114, 7.502], [5.592, 3.574, 5.754], [3.258, 3.606, 13.592], [9.53, 8.482, 6.098], [0.432, 0.506, 7.427], [6.58, 5.996, 5.811], [1.726, 0.815, 5.149], [2.16, 7.155, 10.301], [4.114, 5.325, 6.745], [0.811, 6.047, 8.438], [7.326, 1.817, 5.473], [8.535, 6.472, 10.479], [5.589, 9.326, 11.974], [4.417, 9.793, 10.934], [8.991, 5.731, 13.304], [1.43, 6.865, 7.186], [6.863, 9.996, 12.732], [1.761, 5.754, 6.035], [8.03, 10.074, 15.49], [1.377, 4.507, 10.354], [8.563, 4.352, 5.202], [10.455, 5.218, 12.814], [5.712, 1.647, 7.586], [8.347, 4.587, 14.269], [5.797, 2.002, 6.016], [8.264, 9.617, 11.994], [2.737, 7.598, 7.816], [9.898, 2.016, 5.507], [8.192, 3.083, 22.038], [9.666, 10.082, 23.422], [0.477, 2.465, 15.016], [9.667, 3.082, 23.422], [1.828, 8.332, 22.319], [4.412, 8.184, 19.758], [0.461, 4.83, 23.79], [2.941, 6.582, 22.035], [8.996, 2.651, 19.242], [5.662, 6.584, 21.841], [8.52, 1.333, 23.851], [3.269, 4.832, 23.849], [8.19, 6.585, 22.038], [1.355, 3.321, 17.955], [5.471, 3.235, 19.813], [0.856, 0.564, 15.54], [0.461, 8.333, 23.793], [3.838, 4.1, 16.554], [5.661, 10.082, 21.841], [5.268, 9.949, 19.77], [6.921, 4.772, 20.149], [0.591, 6.581, 19.633], [0.415, 3.081, 21.834], [5.709, 1.332, 23.798], [2.943, 3.082, 22.034], [8.521, 8.334, 23.851], [4.415, 3.081, 23.425], [6.51, 1.366, 20.072], [7.078, 1.334, 22.326], [3.268, 1.333, 23.848], [1.762, 6.307, 18.111], [2.65, 1.485, 16.098], [7.08, 4.833, 22.324], [1.616, 8.13, 12.784], [5.562, 6.554, 19.61], [0.374, 10.024, 19.489], [0.412, 10.081, 21.835], [4.509, 6.267, 17.916], [0.413, 6.583, 21.836], [8.522, 4.835, 23.85], [7.927, 8.547, 18.528], [7.076, 8.334, 22.328], [1.83, 4.831, 22.319], [1.254, 1.33, 20.008], [3.145, 4.803, 18.353], [2.454, 3.47, 15.348], [9.346, 5.631, 16.948], [4.412, 10.082, 23.425], [1.449, 8.413, 20.161], [4.367, 4.961, 20.04], [1.674, 4.812, 20.218], [8.176, 4.645, 18.341], [1.829, 1.333, 22.318], [9.666, 6.583, 23.422], [9.707, 5.075, 19.579], [5.71, 4.832, 23.795], [0.996, 10.473, 17.612], [4.413, 6.581, 23.425], [5.664, 3.082, 21.84], [7.702, 1.443, 18.232], [7.248, 6.604, 18.318], [8.959, 10.391, 19.037], [3.268, 8.332, 23.847], [3.733, 0.069, 18.76], [0.46, 1.333, 23.79], [6.491, 3.166, 18.082], [9.914, 7.987, 18.581], [9.516, 10.443, 14.996], [0.34, 3.263, 19.676], [2.94, 10.083, 22.035], [8.189, 10.083, 22.038], [5.708, 8.332, 23.8], [9.446, 6.966, 14.317], [1.217, 5.07, 15.275], [6.929, 8.357, 20.254], [6.994, 9.628, 14.286], [2.551, 1.499, 18.124], [4.758, 4.847, 11.702], [6.326, 3.095, 15.208], [8.232, 8.766, 16.466], [8.564, 3.168, 16.834], [0.988, 6.74, 14.05], [3.751, 2.815, 18.988], [0.891, 2.745, 12.349], [3.144, 8.329, 17.348], [9.859, 7.456, 16.345], [7.402, 0.866, 16.237], [9.824, 4.139, 15.666], [1.072, 8.025, 15.642], [6.516, 10.0, 18.214]]}, "structure_after_r2SCAN": {"cell_angstrom": [10.5, 10.5, 29.0], "elements": "O O O Si O Si Si Si Si O O O Si O O Si O O Si O Si O O Si O Si O Si O Si O O O O O Si O O Si O Si O O O O O O Si O O O O O O O Si O Si Si Si Si O Si O O O O O Si O O O O Hf O Hf Hf O O O O O O O O O Hf Hf O O O Hf O Hf O O O O Hf O Hf O O O Hf O Hf Hf O O O O Hf Hf Hf O Hf Hf O Hf O O O Hf Hf Hf O O O Hf O Hf O O O O O O O O Hf O O O O O O O Sc Ba Ba O O Sc O Ba Ba Sc O Sc O O", "tags": "101001111001011111000011000010001111110101010010000100011110101101010100221221221222211121211122222122112111212212211112111122121221112121111222111111111111111111", "positions_angstrom": [[3.693, 3.412, 10.105], [8.64, 5.703, 7.429], [2.01, 9.752, 9.105], [5.654, 4.928, 6.619], [6.681, 10.021, 8.729], [6.0, 0.971, 9.022], [7.351, 2.222, 11.445], [0.957, 6.081, 10.013], [2.289, 3.419, 9.422], [6.353, 4.644, 8.066], [8.553, 8.902, 7.311], [1.614, 0.308, 13.83], [1.719, 0.686, 8.41], [8.94, 1.631, 11.445], [7.954, 6.404, 12.005], [9.332, 0.032, 11.203], [4.191, 8.573, 9.936], [0.364, 10.338, 11.648], [2.967, 1.622, 5.841], [2.766, 3.223, 5.53], [8.082, 9.222, 8.808], [2.188, 3.916, 7.899], [10.108, 6.702, 10.598], [1.664, 9.809, 12.56], [8.873, 7.211, 5.282], [7.969, 4.474, 8.276], [9.904, 9.843, 5.27], [2.728, 4.519, 6.484], [6.964, 3.639, 11.972], [0.227, 0.651, 5.811], [0.451, 7.987, 6.652], [4.494, 1.259, 5.348], [6.578, 1.173, 12.438], [9.168, 10.105, 9.64], [8.288, 4.979, 9.786], [2.748, 8.295, 9.278], [1.51, 1.929, 9.492], [7.902, 7.756, 9.612], [8.563, 2.838, 5.888], [3.026, 10.209, 11.726], [8.208, 5.837, 5.858], [6.949, 1.967, 9.869], [2.876, 1.287, 7.435], [4.744, 0.607, 9.985], [8.455, 3.114, 7.502], [5.592, 3.574, 5.754], [3.137, 3.79, 13.62], [9.53, 8.482, 6.098], [0.432, 0.506, 7.427], [6.58, 5.996, 5.811], [1.726, 0.815, 5.149], [2.125, 7.178, 10.305], [4.114, 5.325, 6.745], [0.811, 6.047, 8.438], [7.326, 1.817, 5.473], [8.512, 6.489, 10.468], [5.558, 9.372, 11.983], [4.388, 9.845, 10.948], [8.844, 5.902, 13.338], [1.43, 6.865, 7.186], [6.817, 10.098, 12.713], [1.761, 5.754, 6.035], [7.884, 10.375, 15.493], [1.344, 4.516, 10.349], [8.563, 4.352, 5.202], [10.308, 5.343, 12.91], [5.712, 1.647, 7.586], [8.13, 4.828, 14.323], [5.797, 2.002, 6.016], [8.234, 9.666, 12.032], [2.737, 7.598, 7.816], [9.898, 2.016, 5.507], [7.955, 3.478, 22.05], [9.429, 10.477, 23.434], [0.32, 2.692, 15.024], [9.431, 3.478, 23.434], [1.592, 8.727, 22.331], [4.222, 8.558, 19.73], [0.225, 5.226, 23.802], [2.705, 6.977, 22.047], [8.782, 3.034, 19.284], [5.426, 6.979, 21.853], [8.284, 1.729, 23.863], [3.032, 5.228, 23.861], [7.953, 6.981, 22.051], [1.13, 3.671, 17.953], [5.263, 3.608, 19.821], [0.738, 0.786, 15.546], [0.224, 8.728, 23.805], [3.65, 4.403, 16.564], [5.424, 10.478, 21.854], [5.08, 10.323, 19.781], [6.704, 5.149, 20.157], [0.397, 6.96, 19.646], [0.178, 3.477, 21.846], [5.473, 1.727, 23.81], [2.707, 3.478, 22.046], [8.284, 8.73, 23.863], [4.178, 3.476, 23.437], [6.306, 1.744, 20.081], [6.842, 1.729, 22.338], [3.031, 1.728, 23.86], [1.559, 6.692, 18.115], [2.487, 1.759, 16.128], [6.843, 5.228, 22.337], [1.656, 8.256, 12.857], [5.359, 6.923, 19.602], [0.174, 10.393, 19.507], [0.176, 10.476, 21.848], [4.31, 6.623, 17.898], [0.176, 6.978, 21.848], [8.285, 5.23, 23.862], [7.725, 8.912, 18.535], [6.84, 8.729, 22.34], [1.594, 5.226, 22.331], [1.037, 1.703, 20.006], [2.939, 5.177, 18.349], [2.292, 3.726, 15.363], [9.157, 5.91, 16.932], [4.176, 10.477, 23.438], [1.235, 8.795, 20.173], [4.153, 5.344, 20.029], [1.466, 5.191, 20.22], [7.982, 5.0, 18.364], [1.593, 1.728, 22.331], [9.429, 6.978, 23.434], [9.508, 5.454, 19.578], [5.473, 5.227, 23.807], [0.812, 10.792, 17.618], [4.176, 6.976, 23.437], [5.428, 3.477, 21.853], [7.534, 1.804, 18.249], [7.063, 6.963, 18.322], [8.768, 10.756, 19.037], [3.031, 8.728, 23.859], [3.533, 0.445, 18.8], [0.224, 1.728, 23.802], [6.292, 3.529, 18.084], [9.705, 8.329, 18.581], [9.373, 10.715, 14.987], [0.133, 3.647, 19.695], [2.704, 10.478, 22.047], [7.953, 10.479, 22.05], [5.472, 8.728, 23.812], [9.285, 7.179, 14.303], [1.065, 5.32, 15.328], [6.726, 8.737, 20.261], [6.87, 9.857, 14.295], [2.344, 1.859, 18.162], [4.754, 4.804, 11.745], [6.103, 3.424, 15.348], [8.047, 9.074, 16.478], [8.387, 3.442, 16.879], [0.833, 6.957, 14.112], [3.54, 3.194, 19.0], [0.736, 2.881, 12.392], [2.971, 8.709, 17.349], [9.653, 7.747, 16.36], [7.254, 1.166, 16.231], [9.658, 4.374, 15.702], [0.86, 8.317, 15.638], [6.321, 10.364, 18.215]]}, "run_times": ["melt and quench of 2 cells with the learned potential PET-MAD, 64 runs (162 atoms): 1,989 to 7,762 s each on 4 vCPUs (AMD EPYC, Intel Xeon).", "r²SCAN relaxation, 128 runs (162 atoms): 109 to 644 s each on 16 vCPUs (AMD EPYC, Intel Xeon).", "HSE06 single point, 4 runs (162 atoms): 524 to 730 s each on 16 vCPUs (AMD EPYC)."]}